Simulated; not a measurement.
{"formula": "SrMg3(CO3)4", "space_group": "R32", "property": "infrared spectrum", "method": {"name": "r²SCAN, from the harmonic vibrations at Γ and the Born charges", "program": "dft", "known_error": "In our tests of r²SCAN on 200 measured infrared and Raman lines of 41 crystals, half of the frequencies were within 1.6% and nine in ten within 7%, soft ones worst, but no intensity was compared with a measurement."}, "notes": ["By symmetry, the optical modes are 7A1, seen in Raman spectra alone; 12A2, seen in infrared spectra alone; and 19E, seen in both Raman and infrared spectra.", "Only a few kinds of bond are examined in naming a mode's motion, so it may also stretch others.", "The lines are at their harmonic, transverse frequencies. Stability away from Γ wasn't calculated. Intensities are areas, averaged over directions and for a mole of the formula as it's written. A relative one has the largest as 100, and is null where symmetry forbids the line. Brackets give the direction of the field that is absorbed. Only the main shares of the kinetic energy are given.", "The remaining notes are on the crystal's structure and ground state.", "The gap in r²SCAN is typically 20 to 30% too narrow, by our tests."], "values": {"infrared_active_lines": 31, "strongest_line_cm-1": 1429, "its_intensity_km_per_mol": 6242, "total_intensity_km_per_mol": 14325, "highest_polar_longitudinal_frequency_cm-1": 1627, "lines": [{"frequency_cm-1": 38, "symmetry": "A2 (∥ c)", "relative_intensity": 0, "raman_active": false, "kinetic_energy": "O 50%, Sr 41%"}, {"frequency_cm-1": 88, "symmetry": "E (⊥ c)", "relative_intensity": 1, "raman_active": true, "kinetic_energy": "Sr 50%, O 40%"}, {"frequency_cm-1": 151, "symmetry": "E (⊥ c)", "relative_intensity": 0, "raman_active": true, "kinetic_energy": "O 63%, Mg 21%", "motion": "shifts CO₃ groups"}, {"frequency_cm-1": 162, "symmetry": "A2 (∥ c)", "relative_intensity": 0, "raman_active": false, "kinetic_energy": "O 86%"}, {"frequency_cm-1": 163, "symmetry": "A1", "relative_intensity": null, "raman_active": true, "kinetic_energy": "O 63%, Mg 21%, C 15%", "motion": "shifts CO₃ groups"}, {"frequency_cm-1": 167, "symmetry": "E (⊥ c)", "relative_intensity": 0, "raman_active": true, "kinetic_energy": "O 81%"}, {"frequency_cm-1": 184, "symmetry": "A2 (∥ c)", "relative_intensity": 0, "raman_active": false, "kinetic_energy": "O 81%"}, {"frequency_cm-1": 207, "symmetry": "A2 (∥ c)", "relative_intensity": 2, "raman_active": false, "kinetic_energy": "O 56%, Mg 40%"}, {"frequency_cm-1": 230, "symmetry": "E (⊥ c)", "relative_intensity": 4, "raman_active": true, "kinetic_energy": "O 79%, Mg 17%", "motion": "turns CO₃ groups"}, {"frequency_cm-1": 237, "symmetry": "E (⊥ c)", "relative_intensity": 2, "raman_active": true, "kinetic_energy": "O 65%, Mg 22%"}, {"frequency_cm-1": 250, "symmetry": "A2 (∥ c)", "relative_intensity": 0, "raman_active": false, "kinetic_energy": "O 51%, Mg 28%"}, {"frequency_cm-1": 274, "symmetry": "E (⊥ c)", "relative_intensity": 1, "raman_active": true, "kinetic_energy": "O 56%, Mg 41%"}, {"frequency_cm-1": 281, "symmetry": "E (⊥ c)", "relative_intensity": 5, "raman_active": true, "kinetic_energy": "O 70%", "motion": "shifts CO₃ groups"}, {"frequency_cm-1": 285, "symmetry": "A2 (∥ c)", "relative_intensity": 0, "raman_active": false, "kinetic_energy": "O 71%", "motion": "shifts CO₃ groups"}, {"frequency_cm-1": 296, "symmetry": "A1", "relative_intensity": null, "raman_active": true, "kinetic_energy": "O 58%, Mg 42%"}, {"frequency_cm-1": 313, "symmetry": "E (⊥ c)", "relative_intensity": 0, "raman_active": true, "kinetic_energy": "O 73%"}, {"frequency_cm-1": 325, "symmetry": "A2 (∥ c)", "relative_intensity": 3, "raman_active": false, "kinetic_energy": "O 59%, Mg 32%", "motion": "stretches Mg–O"}, {"frequency_cm-1": 343, "symmetry": "E (⊥ c)", "relative_intensity": 16, "raman_active": true, "kinetic_energy": "O 64%, Mg 32%", "motion": "stretches Mg–O"}, {"frequency_cm-1": 375, "symmetry": "E (⊥ c)", "relative_intensity": 4, "raman_active": true, "kinetic_energy": "Mg 50%, O 43%", "motion": "stretches Mg–O"}, {"frequency_cm-1": 376, "symmetry": "A2 (∥ c)", "relative_intensity": 7, "raman_active": false, "kinetic_energy": "Mg 57%, O 37%", "motion": "stretches Mg–O"}, {"frequency_cm-1": 400, "symmetry": "E (⊥ c)", "relative_intensity": 11, "raman_active": true, "kinetic_energy": "Mg 55%, O 41%", "motion": "stretches Mg–O"}, {"frequency_cm-1": 413, "symmetry": "A1", "relative_intensity": null, "raman_active": true, "kinetic_energy": "O 60%, Mg 36%", "motion": "stretches Mg–O"}, {"frequency_cm-1": 696, "symmetry": "E (⊥ c)", "relative_intensity": 0, "raman_active": true, "kinetic_energy": "O 92%", "motion": "bends CO₃ groups"}, {"frequency_cm-1": 715, "symmetry": "A1", "relative_intensity": null, "raman_active": true, "kinetic_energy": "O 92%", "motion": "bends CO₃ groups"}, {"frequency_cm-1": 715, "symmetry": "E (⊥ c)", "relative_intensity": 0, "raman_active": true, "kinetic_energy": "O 91%", "motion": "bends CO₃ groups"}, {"frequency_cm-1": 725, "symmetry": "A2 (∥ c)", "relative_intensity": 0, "raman_active": false, "kinetic_energy": "O 91%", "motion": "bends CO₃ groups"}, {"frequency_cm-1": 739, "symmetry": "E (⊥ c)", "relative_intensity": 0, "raman_active": true, "kinetic_energy": "O 89%", "motion": "bends CO₃ groups"}, {"frequency_cm-1": 850, "symmetry": "A2 (∥ c)", "relative_intensity": 5, "raman_active": false, "kinetic_energy": "C 79%, O 21%", "motion": "bends CO₃ groups"}, {"frequency_cm-1": 867, "symmetry": "E (⊥ c)", "relative_intensity": 0, "raman_active": true, "kinetic_energy": "C 77%, O 23%", "motion": "bends CO₃ groups"}, {"frequency_cm-1": 879, "symmetry": "A2 (∥ c)", "relative_intensity": 1, "raman_active": false, "kinetic_energy": "C 77%, O 23%", "motion": "bends CO₃ groups"}, {"frequency_cm-1": 1101, "symmetry": "A1", "relative_intensity": null, "raman_active": true, "kinetic_energy": "O 100%", "motion": "stretches C–O symmetrically"}, {"frequency_cm-1": 1117, "symmetry": "E (⊥ c)", "relative_intensity": 1, "raman_active": true, "kinetic_energy": "O 99%", "motion": "stretches C–O symmetrically"}, {"frequency_cm-1": 1127, "symmetry": "A1", "relative_intensity": null, "raman_active": true, "kinetic_energy": "O 100%", "motion": "stretches C–O symmetrically"}, {"frequency_cm-1": 1429, "symmetry": "E (⊥ c)", "relative_intensity": 100, "raman_active": true, "kinetic_energy": "C 72%, O 28%", "motion": "stretches C–O antisymmetrically"}, {"frequency_cm-1": 1448, "symmetry": "E (⊥ c)", "relative_intensity": 8, "raman_active": true, "kinetic_energy": "C 72%, O 27%", "motion": "stretches C–O antisymmetrically"}, {"frequency_cm-1": 1459, "symmetry": "A1", "relative_intensity": null, "raman_active": true, "kinetic_energy": "C 73%, O 27%", "motion": "stretches C–O antisymmetrically"}, {"frequency_cm-1": 1517, "symmetry": "A2 (∥ c)", "relative_intensity": 0, "raman_active": false, "kinetic_energy": "C 72%, O 28%", "motion": "stretches C–O antisymmetrically"}, {"frequency_cm-1": 1531, "symmetry": "E (⊥ c)", "relative_intensity": 52, "raman_active": true, "kinetic_energy": "C 73%, O 27%", "motion": "stretches C–O antisymmetrically"}]}, "structure": {"cell": {"a": 9.576, "c": 7.902}, "sites": [["Sr", "3a", 0, 0, 0], ["Mg", "9d", 0.5466, 0, 0], ["C", "3b", 0, 0, 0.5], ["C", "9e", 0.4517, 0, 0.5], ["O", "9e", 0.5874, 0, 0.5], ["O", "9e", 0.8654, 0, 0.5], ["O", "18f", 0.0124, 0.2131, 0.1899]], "relaxed_in": "r²SCAN", "starting_structure": "a calculated one from the Alexandria database"}, "ground_state": {"method": "r²SCAN", "program": "dft", "energy_above_hull_meV_per_atom": 13, "magnetic_order": "none"}, "notes_on_the_results": {"notes": ["The Born charges, as means over directions and each element's atoms, are 2.46 for Sr, 2.30 for Mg, 2.20 for C and −1.51 for O. A line's dipole needn't follow from the mean Born charges, since their principal values run from 0.46 to 3.15 for C and from −2.52 to −0.83 for O."]}, "run_times": {"this_property": ["r²SCAN DFPT Γ-point phonons, permittivity and Born charges with their ground state (20 atoms, 54 k-points, further k-points of its own for the field's response): 36 s on 16 vCPUs (AMD EPYC)."]}}